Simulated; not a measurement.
{"formula": "Sr2CdAs2", "space_group": "Cmc2_1", "property": "electronic permittivity and Born charges", "method": {"name": "HSE06 perturbation theory, with the ions held, on the structure from r²SCAN+rVV10", "program": "dft", "known_error": "In our tests of HSE06 on 19 crystals without moments, the electronic permittivity was typically 2% from the measured one, and at worst 35% too low."}, "notes": ["The indices and the reflectance, at normal incidence, hold well below the gap and above the vibrations, and the polarisability is by Clausius and Mossotti's relation. A single permittivity is a mean over directions, and the single index and the reflectance follow from the mean electronic permittivity. The principal indices are listed lowest first, and the birefringence is their spread.", "Tensors have x along a and y in the plane of a and b, and a Born tensor is that of the atom at its site's listed position, with a row for each direction of the field. An element's sites are numbered in the structure's order.", "The structure's stability wasn't tested in HSE06."], "caution": "Some of these results are doubtful; see the notes after them.", "values": {"electronic_permittivity": 8.6, "refractive_index": 2.93, "principal_refractive_indices": [2.912, 2.933, 2.955], "birefringence": 0.042, "reflectance_below_the_gap": 0.242, "electronic_polarisability_Å3_per_formula_unit": 24.4, "electronic_permittivity_tensor": [[8.73, 0, 0], [0, 8.6, 0], [0, 0, 8.48]], "born_charges_e": [{"site": "Sr1", "mean": 1.99, "tensor": [[2.23, 0, 0], [0, 1.37, -0.1], [0, -0.15, 2.37]]}, {"site": "Sr2", "mean": 2.41, "tensor": [[2.26, 0, 0], [0, 3.15, -0.51], [0, -0.57, 1.82]]}, {"site": "Cd", "mean": 1.78, "tensor": [[1.97, 0, 0], [0, 1.59, -0.11], [0, 0.26, 1.79]]}, {"site": "As1", "mean": -3.09, "tensor": [[-3.4, 0, 0], [0, -3.19, -0.27], [0, -0.04, -2.69]]}, {"site": "As2", "mean": -3.09, "tensor": [[-3.07, 0, 0], [0, -2.91, 0.53], [0, 0.17, -3.3]]}]}, "structure": {"cell": {"a": 4.446, "b": 16.887, "c": 7.595}, "sites": [["Sr", "4a", 0, 0.0344, 0], ["Sr", "4a", 0, 0.203, 0.3416], ["Cd", "4a", 0, 0.4044, 0.1565], ["As", "4a", 0, 0.1752, 0.7485], ["As", "4a", 0, 0.437, 0.7938]], "relaxed_in": "r²SCAN+rVV10", "starting_structure": "a measured one from the Crystallography Open Database"}, "ground_state": {"method": "r²SCAN+rVV10", "program": "dft", "energy_above_hull_meV_per_atom": 0, "magnetic_order": "none"}, "notes_on_the_results": {"notes": ["Those differ slightly, which adds to the error of any difference between the runs, and can by itself fail a check.", "The field's first k-mesh was too coarse, so HSE06's response is from a finer one.", "Where the gap without exact exchange is narrow or closed, as it is here, HSE06's electronic permittivity can be far off.", "The remaining notes are on the crystal's structure and ground state.", "At its size, the gap in r²SCAN+rVV10 is typically 20 to 40% too narrow, by our tests, and can be under half the real one."]}, "run_times": {"this_property": ["HSE06 single point (10 atoms, 36 k-points): 24 s on 16 vCPUs (AMD EPYC).", "HSE06 DFPT permittivity and Born charges with their ground state (10 atoms, 36 k-points): 16 min on 32 vCPUs (AMD EPYC).", "r²SCAN DFPT permittivity and Born charges with their ground state (10 atoms, 36 k-points): 78 s on 16 vCPUs (AMD EPYC).", "r²SCAN DFPT permittivity and Born charges with their ground state (10 atoms, 80 k-points, 640-point k-mesh for the density and further k-points of its own for the field's response): 2.4 min on 16 vCPUs (AMD EPYC).", "HSE06 DFPT permittivity and Born charges with their ground state (10 atoms, 144 k-points, further k-points of its own for the field's response): 14 min on 32 vCPUs (AMD EPYC).", "Together these used 17 vCPU-hours."]}}